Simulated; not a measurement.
{"formula": "V2MoTe6", "space_group": "C2/m", "property": "Bader charges", "method": {"name": "r²SCAN+rVV10, with Bader's analysis of the density", "program": "our DFT code", "known_error": "In our tests on over 100 crystals, our DFT code's and VASP's mean charges of an element differed by 0.01 e in the median, and by about 0.3 e at most, in perchlorates, where our DFT code's match a calculation with all the electrons."}, "notes": ["Sites are numbered by element in the order of the structure's list, and are given only where an element's atoms differ by 0.05 e or more.", "A Bader charge is not an oxidation state: in a salt it's usually smaller, and in an alloy it also counts how the atoms share the space.", "Our own script averages the atoms' charges, and gives any maximum of the density on a bond between two like atoms of a non-metal or metalloid to those atoms.", "Electrons between the atoms, as in an electride, count as an atom's unless the density has a maximum there.", "The values leave out spin–orbit coupling.", "The remaining notes are on the crystal's structure and ground state.", "r²SCAN+rVV10 can give a metal moments that are too large, or that the real one lacks, and can choose the wrong order."], "caution": "The crystal's structure or ground state is in some doubt; see the notes after the results.", "structure": {"cell": {"a": 17.423, "b": 3.571, "c": 8.149, "beta": 113.23}, "sites": [["V", "4i", 0.3482, 0, 0.6988], ["Mo", "2a", 0, 0, 0], ["Te", "4i", 0.1687, 0, 0.0764], ["Te", "4i", 0.1729, 0, 0.5685], ["Te", "4i", 0.495, 0, 0.2528]], "relaxed_in": "r²SCAN+rVV10", "starting_structure": "a calculated one from the Alexandria database"}, "values": {"mean_charges_e": {"V": 1.12, "Mo": 0.66, "Te": -0.48}, "charges_of_unlike_sites_e": {"Te1": -0.49, "Te2": -0.55, "Te3": -0.42}, "mean_basin_volumes_Å3": {"V": 11.1, "Mo": 16.3, "Te": 32.4}}, "ground_state": {"method": "r²SCAN+rVV10", "program": "our DFT code", "energy_above_hull_meV_per_atom": 122, "magnetic_order": "antiferromagnetic"}, "notes_on_the_results": {"notes": ["The remaining notes are on the crystal's structure and ground state.", "Against the structure on which the magnetic orders were first compared, the lowest one's relaxation shifts atoms by up to 0.11 Å.", "The ground state's bands, in r²SCAN+rVV10, touch or overlap only slightly, and that functional can close a real gap."]}, "run_times": {"this_property": ["Our DFT code, r²SCAN+rVV10 single point with Bader charges (9 atoms, 405 k-points, spin-polarised): 1.7 min on 16 vCPUs (AMD EPYC)."]}}